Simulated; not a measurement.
{"formula": "YbH2", "space_group": "Pnma", "property": "refractive index and optical absorption", "method": {"name": "r²SCAN with spin–orbit coupling, by independent particles, with the shift that would give HSE06's gap without the coupling, and without excitons, local fields or phonons", "program": "dft", "known_error": "We have no test on compounds of ytterbium, and in our tests on 54 other crystals with direct gaps over 1.2 eV, it missed the refractive index measured below the gap by 3% on average."}, "notes": ["Each transition is smeared by 0.1 eV, which limits how well an onset is placed.", "HSE06 puts ytterbium's filled 4f levels too high, so a gap that starts from them is too narrow, and far too narrow with the coupling.", "The remaining notes are on the crystal's structure and ground state.", "r²SCAN binds trivalent Yb too weakly, by about 0.6 eV for each Yb atom beyond its usual error, and divalent YbCl₂ by 0.4, in our tests against measurement.", "r²SCAN puts ytterbium's filled 4f states too high, so the real gap may be much wider than r²SCAN's.", "The ground state's two gaps alone don't show whether spin–orbit coupling has inverted the bands.", "With spin–orbit coupling a gap in r²SCAN is usually too narrow, unless the bands are inverted, so it needn't be nearer the real one than the gap without."], "caution": "Some of these results are doubtful; see the notes after them.", "structure": {"cell": {"a": 5.734, "b": 3.471, "c": 6.61}, "sites": [["Yb", "4c", 0.2421, 0.25, 0.1133], ["H", "4c", 0.3574, 0.25, 0.43], ["H", "4c", 0.4695, 0.25, 0.8214]], "relaxed_in": "r²SCAN", "starting_structure": "a calculated one from the Materials Project"}, "values": {"refractive_index_at_long_wavelengths": 3.23, "electronic_permittivity": 10.4, "refractive_index_at_589_nm": 4.48, "refractive_index_at_589_nm_by_polarisation": {"along a": 4.51, "along b": 4.28, "along c": 4.65}, "birefringence_at_long_wavelengths": 0.115, "birefringence_at_589_nm": 0.369, "abbe_number": null, "onset_of_direct_absorption_at_1_per_μm_eV": 1.69, "onset_above_band_gap_eV": 0.09, "onset_of_direct_absorption_at_10_per_μm_eV": 1.72, "direct_absorption_at_589_nm_per_μm": 36, "efficiency_of_an_ideal_solar_cell_0.5_μm_thick_by_direct_absorption_percent": 27.3}, "ground_state": {"method": "r²SCAN", "program": "dft", "energy_above_hull_meV_per_atom": 0, "magnetic_order": "none"}, "notes_on_the_results": {"notes": ["The shift to HSE06's gap, of 1.51 eV, is probably set by d or f levels. It would then be false for the other transitions, and this spectrum far from the real one.", "Every transition is moved up by 1.51 eV, which without the coupling would make the least direct gap 1.93 eV, as in HSE06. The coupling narrows r²SCAN's least direct gap by 0.24 eV, to 0.18 eV, which the shift makes 1.69 eV. It narrows r²SCAN's band gap by 0.22 eV, and the same change turns the 1.82 eV in HSE06 into 1.60 eV.", "Up to 9 eV, the mean ε₂, smoothed by 0.1 eV, has peaks of 22 at 2.3 eV and 7.0 at 7.5 eV.", "Light of 589 nm lies above the direct gap, so the index there is the real part of a complex one, which we haven't tested and which can change fast with the wavelength. The mean index doesn't rise from 656 nm to 486, where it is 4.53 and 2.58, so it has no Abbe number.", "Sunlight (AM1.5G) offers 25.5 mA/cm² above the band gap of 1.60 eV, of which a film 500 nm thick on a mirror, with no reflection at its front, absorbs 22.9 by direct transitions. With only the radiative loss of a perfect absorber with that gap, a film's efficiency would be 27.3%. That is as uncertain as the absorption near the edge.", "Without the coupling, by the same functional and shift, absorption would reach 1 per μm at 1.93 eV, which is 0.11 eV above its band gap of 1.82 eV; at 589 nm the absorption would be 17 per μm and the index 3.96; a film's efficiency would be 22.7%.", "The shift exceeds the unshifted direct gap with the coupling, so the strength of the absorption near the edge is uncertain. r²SCAN misplaces the f levels of Yb, so the transitions from or to them are unreliable.", "HSE06's own gap with the coupling is 1.36 eV, where this spectrum takes 1.60."]}, "run_times": {"this_property": ["r²SCAN single point (12 atoms, 72 k-points): 7 s on 4 vCPUs (AMD EPYC).", "HSE06 single point with band energies (12 atoms, 108 k-points, bands at 9 k-points): 1.9 min on 16 vCPUs (AMD EPYC).", "r²SCAN+SOC single point with band energies (12 atoms, 108 k-points, with a search for the band edges over many further k-points): 12 s on 16 vCPUs (AMD EPYC).", "r²SCAN+SOC single point with independent-particle optics (12 atoms, 378 k-points, 10,206-point k-mesh for the optics, 104 empty bands): 47 min on 32 vCPUs (AMD EPYC).", "r²SCAN single point with independent-particle optics (12 atoms, 378 k-points, 10,206-point k-mesh for the optics, 104 bands): 67 s on 16 vCPUs (AMD EPYC).", "r²SCAN single point with independent-particle optics (12 atoms, 240 k-points, 120-point k-mesh for the optics, 104 bands, k·p interpolation between the k-points): 81 s on 4 vCPUs (AMD EPYC).", "Together these used 26 vCPU-hours."]}}